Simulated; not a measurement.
{"formula": "NiGeF4", "space_group": "Pmn2_1", "property": "relaxed structure and formation energy", "method": {"name": "r²SCAN+U (U = 2.4 eV on Ni)", "program": "dft", "known_error": "On oxides and halides with a U in our tests, it missed measured formation enthalpies by 0.03 eV per atom and volumes by 1% on average. Its competing phases and elements may have used one too. Put on one zero, their energies agreed within 0.13 meV per atom in nine of ten, but about one magnetic run in fifty ended in another state."}, "notes": ["A learned potential took the relaxation's first steps, and DFT finished it. No distortion of lower symmetry was looked for, except any that an order of spins or orbitals brings, so the crystal may be unstable against one.", "The hull is built from a list of measured and predicted phases of these elements, in the same method. Most of those were relaxed by a learned potential and then loosely by DFT, which in a few left the potential's cell as it was.", "The energies of the metals with a U, and of O₂, F₂ and Cl₂, each have a shift that is fitted to measured formation enthalpies.", "In our tests on fluorides of Cr and Co, the method favoured the metal's higher valence by about 0.2 eV per metal atom, which bears on the energy above the hull.", "A label such as F1 counts that element's sites, in the structure's order.", "The formation energy is relative to Ni's fitted energy, diamond Ge and F₂'s fitted energy.", "Our list of phases has no other structure of this formula, so none was compared.", "Its gap is called direct or indirect in the zone of the magnetic cell, which is twice as large as the crystal's primitive cell and folds its bands.", "In our tests on five chlorides and bromides, the gap in r²SCAN with a U was up to 1.5 eV too narrow. We have tested no fluoride, whose gap may be several eV too narrow.", "r²SCAN+U can choose the wrong magnetic order, or give one to a crystal that really has none."], "caution": "Some of these results are doubtful; see the notes after them.", "values": {"formation_energy_eV_per_atom": -2.105, "energy_above_hull_meV_per_atom": 173, "band_gap_eV": 4.02, "gap_is_direct": true, "least_direct_gap_eV": 4.02, "density_g_per_cm3": 3.78, "volume_Å3_per_atom": 15.18, "magnetic_order": "antiferromagnetic", "kind_of_order_is_decided_in_this_method": true, "net_moment_μB_per_formula_unit": 0.0, "dimensions_of_bonding": 2, "is_polar": true, "nearest_neighbours_Å": {"Ge–F": 1.84, "Ni–F": 1.88}, "neighbours": {"Ni": "6 F at 1.88 to 2.08 Å [NiF₆ octahedron, uneven bonds, angles 72 to 105°]", "Ge": "3 F (1 at 1.84 and 2 at 2.01 Å) [distorted GeF₃ trigonal pyramid]", "F1": "1 Ni at 1.88 Å", "F2": "1 Ge at 1.84 Å and 1 Ni at 2.00 Å (Ge–F–Ni 152°)", "F3": "1 Ge at 2.01 Å and 2 Ni at 2.02 and 2.08 Å"}, "shortest_distances_of_other_pairs_Å": {"Ni–Ge": 3.23, "Ni–Ni": 3.71}, "lowest_mixture_of_other_formulas": [{"formula": "NiGeF6", "space_group": "R-3", "share_of_atoms": 0.667, "formation_energy_eV_per_atom": -2.551, "structure_is_by_analogy": true}, {"formula": "NiF2", "space_group": "P4_2/mnm", "share_of_atoms": 0.25, "formation_energy_eV_per_atom": -2.309, "structure_is_from": "the Materials Project"}, {"formula": "Ge", "share_of_atoms": 0.083}], "energy_above_that_mixture_meV_per_atom": 173}, "structure": {"cell": {"a": 5.53, "b": 6.774, "c": 4.862}, "sites": [["Ni", "2a", 0, 0.035, 0], ["Ge", "2a", 0, 0.6687, 0.4266], ["F", "2a", 0, 0.293, 0.1436], ["F", "2a", 0, 0.7925, 0.7646], ["F", "4b", 0.2201, 0.874, 0.2638]], "relaxed_in": "r²SCAN+U (U = 2.4 eV on Ni)", "before_relaxation": {"source": "a calculated one from the Alexandria database", "space_group": "Pmn2_1", "cell": {"a": 5.538, "b": 5.689, "c": 5.313}, "sites": [["Ni", "2a", 0, 0.0245, 0], ["Ge", "2a", 0, 0.5988, 0.4423], ["F", "2a", 0, 0.3444, 0.1298], ["F", "2a", 0, 0.7449, 0.7909], ["F", "4b", 0.2259, 0.8507, 0.267]]}}, "notes_on_the_results": {"notes": ["The crystal's relaxation moved far from the starting structure.", "Through its 6 F, Ni shares an edge with 1 Ge, and corners with 4 Ni (Ni–F–Ni 130°) and 3 Ge. Through its 3 F, Ge shares an edge with 1 Ni, and corners with 3 Ni.", "The strongest bonds, judged by their lengths, form layers, and the shortest contact between those is Ge–F at 2.89 Å.", "Occupations of the d shells' natural orbitals, out of 1 for each spin, with U = 2.4 eV on Ni: Ni, majority 1.00 × 4, 0.99 and minority 1.00 × 3, 0.12, 0.08."]}, "run_times": {"relaxation_and_ground_state": ["The learned potential PET-OMat, first guess at the structure, which DFT may not use (12 atoms): 10 s on 4 vCPUs (Intel Xeon).", "r²SCAN+U single point, 17 runs: from 9 s (12 atoms, 36 k-points, light settings) to 23 s (12 atoms, 120 k-points, spin-polarised, light settings) on 4 vCPUs (AMD EPYC), summing to 4.8 min.", "r²SCAN+U single point, 3 runs (24 atoms, spin-polarised, light settings): from 12 s (60 k-points) to 13 s (54 k-points) on 16 vCPUs (AMD EPYC), summing to 38 s.", "r²SCAN+U relaxation, 2 runs (12 atoms, spin-polarised): 26 s (48 k-points, 2 steps) and 67 s (54 k-points, 12 steps) on 4 vCPUs (AMD EPYC).", "r²SCAN+U relaxation, 2 runs (spin-polarised): 19 s (12 atoms, 200 k-points, 2 steps) and 25 s (24 atoms, 100 k-points, 5 steps) on 16 vCPUs (AMD EPYC).", "r²SCAN+U single point with band energies, 3 runs (24 atoms, 100 k-points, spin-polarised): from 43 s (bands at 19 k-points) to 69 s (bands at 77 k-points) on 16 vCPUs (AMD EPYC), summing to 2.7 min.", "Together these used 91 vCPU-minutes."]}}